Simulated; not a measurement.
{"formula": "Ba2AlTaO6", "space_group": "R-3m", "property": "effective masses", "method": {"name": "r²SCAN without spin–orbit coupling or phonons, as the bare bands' conductivity masses, averaged over each edge's carriers at 300 K", "program": "The DFT code and BoltzTraP2 26.3.1", "known_error": "We have no test on bands as narrow as its holes', whose masses depend strongly on the functional, and whose real carriers often hop as small polarons, while in our tests the electrons' masses of 12 semiconductors were 8% off HSE06's."}, "notes": ["A carrier's mass is the harmonic mean over directions.", "The distance to the next band is the least at one k-point, among the states within 0.1 eV of the edge.", "Spin–orbit coupling on its heavy atoms can change the masses markedly.", "The remaining notes are on the crystal's structure and ground state.", "In a wide-gap oxide of Ti, V, Nb, Ta, Mo or W, the gap in r²SCAN is typically 0 to 15% below the measured edge of absorption, by our tests."], "caution": "The crystal's structure or ground state is in some doubt; see the notes after the results.", "structure": {"cell": {"a": 5.757, "c": 28.121}, "sites": [["Ba", "6c", 0, 0, 0.1324], ["Ba", "6c", 0, 0, 0.2824], ["Al", "3a", 0, 0, 0], ["Al", "3b", 0, 0, 0.5], ["Ta", "6c", 0, 0, 0.4065], ["O", "18h", 0.1484, 0.8516, 0.4567], ["O", "18h", 0.1632, 0.8368, 0.0388]], "relaxed_in": "r²SCAN", "starting_structure": "a calculated one from the Alexandria database"}, "values": {"electron_mass_mₑ": 1.0, "electron_masses_by_direction_mₑ": {"in the ab plane": 1.2, "along c": 0.82}, "electron_density_of_states_mass_mₑ": 0.99, "effective_density_of_conduction_states_at_300_K_per_cm3": 2.5e+19, "conduction_bottom_at": "Γ", "distance_to_the_next_conduction_band_eV": 0.26, "hole_mass_mₑ": 3.2, "hole_masses_by_direction_mₑ": {"in the ab plane": 2.5, "along c": 7.0}, "hole_density_of_states_mass_mₑ": 3.0, "effective_density_of_valence_states_at_300_K_per_cm3": 1.3e+20, "valence_top_at": "Γ", "distance_to_the_next_valence_band_eV": 0.14}, "ground_state": {"method": "r²SCAN", "program": "dft", "energy_above_hull_meV_per_atom": 28, "magnetic_order": "none"}, "notes_on_the_results": {"notes": ["The remaining notes are on the crystal's structure and ground state.", "Another structure of this formula, one from Alexandria in space group Fm-3m, lies 28 meV per atom below the crystal."]}, "run_times": {"this_property": ["r²SCAN single point with band energies (20 atoms, 32 k-points, bands at 28 k-points): 17 s on 4 vCPUs (AMD EPYC).", "r²SCAN single point with band energies, 4 runs (20 atoms, 32 k-points): from 6 s (bands at 55 k-points) to 19 s (bands at 320 k-points) on 16 vCPUs (AMD EPYC), summing to 51 s.", "BoltzTraP2, band interpolation and Boltzmann transport (20 atoms, 9 bands, 140 irreducible k-points): 4 s on 4 vCPUs (AMD EPYC).", "Together these used 15 vCPU-minutes."]}}